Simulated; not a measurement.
{"formula": "MnCu7", "space_group": "Fm-3m", "property": "altermagnetism and spin splitting", "method": {"name": "r²SCAN", "program": "dft", "known_error": "Its classing of a given order agreed with a second analysis for all 137 antiferromagnets in our tests, so it is as sure as the calculated order and structure."}, "notes": ["The remaining notes are on the crystal's structure and ground state.", "r²SCAN can give a metal moments that are too large, or that the real one lacks, and can choose the wrong order."], "caution": "The crystal's structure or ground state is in some doubt; see the notes after the results.", "structure": {"cell": {"a": 7.248}, "sites": [["Mn", "4a", 0, 0, 0], ["Cu", "4b", 0.5, 0.5, 0.5], ["Cu", "24d", 0, 0.25, 0.25]], "relaxed_in": "r²SCAN", "starting_structure": "an ordered model of a disordered alloy, made by putting other elements into a structure from the Materials Project or the Crystallography Open Database and relaxing it with the learned potential PET-OMat"}, "values": {"is_altermagnet": false, "largest_spin_moment_within_a_sphere_μB": 3.89}, "ground_state": {"method": "r²SCAN", "program": "dft", "energy_above_hull_meV_per_atom": 37, "magnetic_order": "antiferromagnetic"}, "notes_on_the_results": {"notes": ["In the calculated order, spins are opposed in 2/3 of the Mn–Mn pairs at 5.13 Å and in none at 7.25 Å. The real crystal's pattern can be another.", "It isn't an altermagnet, since a translation takes one spin's atoms to the other's, which makes the two spins' bands the same at every k-point. None of the orders that were searched is one.", "The remaining notes are on the crystal's structure and ground state.", "In its magnetic order, a distortion strains the crystal by up to 0.5%, which is averaged out in the structure that is given."]}}